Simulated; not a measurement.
{"formula": "CuTiF6", "space_group": "P-1", "property": "infrared spectrum", "method": {"name": "r²SCAN, from the harmonic vibrations at Γ and the Born charges, with those charges from Berry phases, and with the electronic permittivity in HSE06", "program": "dft", "known_error": "In our tests of r²SCAN on 200 measured infrared and Raman lines of 41 crystals, half of the frequencies were within 1.6% and nine in ten within 7%, soft ones worst, but no intensity was compared with a measurement; none of those tests was on a magnet."}, "notes": ["In our tests HSE06's electronic permittivity was 5% below the measured one in MnO, and 7 to 25% below PBEsol+U's in four oxides.", "By symmetry, the optical modes are 9Ag, seen in Raman spectra alone; and 12Au, seen in infrared spectra alone.", "Only a few kinds of bond are examined in naming a mode's motion, so it may also stretch others.", "The lines are at their harmonic, transverse frequencies. Stability away from Γ wasn't calculated. Intensities are areas, averaged over directions and for a mole of the formula as it's written. A relative one has the largest as 100, and is null where symmetry forbids the line. Only the main shares of the kinetic energy are given.", "The remaining notes are on the crystal's structure and ground state.", "r²SCAN can choose the wrong magnetic order, or give one to a crystal that really has none."], "caution": "Some of these results are doubtful; see the notes after them.", "structure": {"cell": {"a": 4.99, "b": 5.098, "c": 5.292, "alpha": 62.46, "beta": 89.75, "gamma": 61.79}, "sites": [["Cu", "1a", 0, 0, 0], ["Ti", "1f", 0.5, 0, 0.5], ["F", "2i", 0.1445, 0.1122, 0.2495], ["F", "2i", 0.2476, 0.1194, 0.7429], ["F", "2i", 0.3985, 0.4529, 0.2724]], "relaxed_in": "r²SCAN", "starting_structure": "a calculated one from the Materials Project"}, "values": {"infrared_active_lines": 12, "strongest_line_cm-1": 515, "its_intensity_km_per_mol": 1099, "total_intensity_km_per_mol": 3933, "highest_polar_longitudinal_frequency_cm-1": 756, "lines": [{"frequency_cm-1": 98, "symmetry": "Ag", "relative_intensity": null, "raman_active": true, "kinetic_energy": "F 100%"}, {"frequency_cm-1": 117, "symmetry": "Ag", "relative_intensity": null, "raman_active": true, "kinetic_energy": "F 100%"}, {"frequency_cm-1": 130, "symmetry": "Au", "relative_intensity": 5, "raman_active": false, "kinetic_energy": "F 88%"}, {"frequency_cm-1": 160, "symmetry": "Au", "relative_intensity": 15, "raman_active": false, "kinetic_energy": "Cu 67%, F 29%", "motion": "stretches Cu–F"}, {"frequency_cm-1": 172, "symmetry": "Au", "relative_intensity": 5, "raman_active": false, "kinetic_energy": "F 90%"}, {"frequency_cm-1": 189, "symmetry": "Au", "relative_intensity": 7, "raman_active": false, "kinetic_energy": "F 80%, Cu 18%"}, {"frequency_cm-1": 189, "symmetry": "Ag", "relative_intensity": null, "raman_active": true, "kinetic_energy": "F 100%"}, {"frequency_cm-1": 220, "symmetry": "Au", "relative_intensity": 12, "raman_active": false, "kinetic_energy": "F 60%, Cu 24%, Ti 16%"}, {"frequency_cm-1": 232, "symmetry": "Au", "relative_intensity": 16, "raman_active": false, "kinetic_energy": "F 70%, Ti 18%"}, {"frequency_cm-1": 285, "symmetry": "Ag", "relative_intensity": null, "raman_active": true, "kinetic_energy": "F 100%"}, {"frequency_cm-1": 287, "symmetry": "Au", "relative_intensity": 6, "raman_active": false, "kinetic_energy": "F 64%, Ti 33%"}, {"frequency_cm-1": 288, "symmetry": "Ag", "relative_intensity": null, "raman_active": true, "kinetic_energy": "F 100%"}, {"frequency_cm-1": 298, "symmetry": "Ag", "relative_intensity": null, "raman_active": true, "kinetic_energy": "F 100%"}, {"frequency_cm-1": 374, "symmetry": "Ag", "relative_intensity": null, "raman_active": true, "kinetic_energy": "F 100%", "motion": "stretches Ti–F"}, {"frequency_cm-1": 384, "symmetry": "Au", "relative_intensity": 6, "raman_active": false, "kinetic_energy": "Ti 36%, Cu 36%, F 27%", "motion": "stretches Cu–F"}, {"frequency_cm-1": 390, "symmetry": "Au", "relative_intensity": 8, "raman_active": false, "kinetic_energy": "Ti 35%, Cu 35%, F 31%", "motion": "stretches Cu–F"}, {"frequency_cm-1": 495, "symmetry": "Ag", "relative_intensity": null, "raman_active": true, "kinetic_energy": "F 100%", "motion": "stretches Ti–F and Cu–F"}, {"frequency_cm-1": 515, "symmetry": "Au", "relative_intensity": 100, "raman_active": false, "kinetic_energy": "F 76%, Ti 23%", "motion": "stretches Ti–F"}, {"frequency_cm-1": 518, "symmetry": "Au", "relative_intensity": 89, "raman_active": false, "kinetic_energy": "F 79%, Ti 20%", "motion": "stretches Ti–F"}, {"frequency_cm-1": 593, "symmetry": "Au", "relative_intensity": 88, "raman_active": false, "kinetic_energy": "F 55%, Ti 44%", "motion": "stretches Ti–F"}, {"frequency_cm-1": 649, "symmetry": "Ag", "relative_intensity": null, "raman_active": true, "kinetic_energy": "F 100%", "motion": "stretches Ti–F and Cu–F"}]}, "ground_state": {"method": "r²SCAN", "program": "dft", "energy_above_hull_meV_per_atom": 0, "magnetic_order": "antiferromagnetic"}, "notes_on_the_results": {"notes": ["The second strongest line, at 518 cm⁻¹, is 89% as strong as the strongest, so a small error could make them change places.", "The Born charges, as means over directions and each element's atoms, are 2.45 for Cu, 4.97 for Ti and −1.24 for F. A line's dipole needn't follow from the mean Born charges, since their principal values run from −2.54 to −0.55 for F.", "The remaining notes are on the crystal's structure and ground state.", "Learned potentials relaxed some other structures of this formula and put them higher, and DFT didn't calculate them, so one may still be lower.", "Without a U, the gap in r²SCAN of a compound with moments on an open d shell can be several times too narrow."]}, "run_times": {"this_property": ["r²SCAN finite-difference Γ-point phonons with their ground state (16 atoms, 120 k-points, spin-polarised): 9.8 min on 16 vCPUs (AMD EPYC).", "r²SCAN single point with Berry-phase polarisation, 25 runs (16 atoms, 245 k-points, spin-polarised): 25 to 59 s each on 16 vCPUs (AMD EPYC), summing to 19 min.", "HSE06 single point (16 atoms, 48 k-points, spin-polarised): 50 s on 16 vCPUs (AMD EPYC).", "HSE06 DFPT permittivity and Born charges with their ground state (16 atoms, 48 k-points, further k-points of its own for the field's response, spin-polarised): 6.0 min on 32 vCPUs (AMD EPYC).", "Together these used 11 vCPU-hours."]}}